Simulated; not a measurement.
{"subject": "Diffusion of one W adatom on Cu(100) with Mn in a quarter of its top layer", "series": ["Adatoms on Cu(100) with Mn in a quarter of its top layer, in which the adatom changes", "W adatoms on Cu(100), with a solute in a quarter of its top layer, in which the solute changes"], "substrate": "The cell has Cu₇₆Mn₄ and one adatom, in 10.08 × 10.08 Å at 90°, and is 22.6 Å high. It was cut from the fcc crystal (a = 3.564 Å in PBEsol), with close-packed rows along x, and its lowest 32 atoms are held. The added element's arrangement is a chosen model, p(2×2), and wasn't compared with others, such as mixed, clustered or misfitted ones. In PBEsol the slab's moments of over 0.3 μB are of both signs. The clean slab was relaxed in each semilocal method, also from one random shake, which found nothing lower by over 0.02 eV. No other reconstruction was tried, whatever the real face does.", "method": {"PBEsol": "Plane-wave PAW in the DFT code, with a cutoff of 420 eV (the middle of a smooth one), 3 × 3 k-points centred on Γ, Gaussian smearing of 0.15 eV extrapolated to zero, and a dipole correction. Spin is collinear, with a free moment. Each site and saddle is converged to 0.03 eV/Å on DFT's own forces, and each saddle's DFT curvature along its path is negative or nearly zero, unless a doubt says otherwise. Forces had an SCF tolerance of 1e-6 eV an atom, which is looser than the default. Each energy had the default, and the program's search for lower electronic states. In a magnetic slab that search keeps the order of the slab's moments.", "r²SCAN+rVV10": "Converged in the same way at its own lattice constant (-0.1%), with a cutoff of 510 eV. Its points began at PBEsol's, and it had no search of its own for other sites or paths.", "RPBE": "Converged in the same way at its own lattice constant (+3.1%), with a cutoff of 420 eV. Its points began at PBEsol's, and it had no search of its own for other sites or paths.", "search": "The learned potential PET-OMat-S v1.0.0, corrected to this case's 54 PBEsol points, proposed the structures. From 15 unlike places it found 2 sites and traced 2 paths between sites, and 6 exchanges with one surface atom, of which DFT followed the lowest if it came within about 0.6 eV of the hops. Every energy here is DFT's, but which sites a saddle joins, and the stability of each point in other directions, rest on that corrected potential.", "left_out": "The energies have no zero-point or thermal part, and no spin–orbit coupling. The cell is neutral, and the surface has no defects but those named."}, "known_errors": ["No measurement on a strained, capped, alloyed or partly covered metal was compared. Against 87 measured barriers on flat faces, mostly of metals, r²SCAN+rVV10's median error is 26% (0.08 eV), more often too high than too low, which misses our mark of 20%. Between cases that share an adatom or a substrate and differ by over 0.1 eV, it has the right order in 169 of 186 pairs, with a mean error of 47% of the mean difference. The measurements have errors too, and those of different laboratories sometimes differ severalfold. On the 67 that all three have, the median errors are 25% in r²SCAN+rVV10, 26% in PBEsol and 19% in RPBE.", "Against 26 measured adsorption energies of metal atoms, nearly all on metals, r²SCAN+rVV10's median error is 26% (0.53 eV; always guessing the measured median gives 15%), and it binds too strongly in 21. That misses our mark of 10%.", "A harder search from other starts, begun on another potential, was made for 24 random cases of this sort. It changed none of 31 barriers by over 0.03 eV, and 2 more had a value in only one of the searches. Rearranged structures are only met by chance, and it met one over 0.1 eV below the usual search's lowest in 1 of those cases. In one its lowest site was 1.6 eV (20%) higher.", "In 15 random cases on flat metals, two more layers with a finer k-mesh and more vacuum changed barriers by a mean of 0.01 eV (2% of their mean size) and at most 0.03 eV, and adsorption energies by a mean of 0.04 eV (1% or less of their mean size) and at most 0.14 eV. In 1 case the larger cell gave no barrier. In one more the two cells' lowest sites were unlike structures, 2.8 eV apart.", "In 11 random cases on flat metals, a wider cell changed barriers by a mean of 0.01 eV (3% of their mean size) and at most 0.07 eV, and adsorption energies by a mean of 0.04 eV (1% of their mean size) and at most 0.11 eV. In one more the two cells' lowest sites were unlike structures, 1.1 eV apart."], "meanings": "An adsorption energy is from the clean slab and the free atom, and is negative where the atom binds. A barrier for hopping is the highest saddle on the lowest route that was found from the adatom's lowest site to a copy of it, less that site's energy. A structure counts as rearranged, and not as a site, if an atom of the slab has left its place, or if the adatom lies over 2 Å below where it would touch the slab from above (by covalent radii).", "doubts": ["Some of these results are doubtful; see the notes after them."], "energies_eV": {"adsorption energy": {"PBEsol": -5.495, "r²SCAN+rVV10": -4.081, "RPBE": -3.937}}, "not_found": ["PBEsol has no barrier for hopping in the easiest direction, as it didn't converge on a saddle at the top of the path.", "The barrier for exchange with a surface atom isn't given in PBEsol, r²SCAN+rVV10 and RPBE, as PBEsol's lowest route slides a whole endless row of the surface, which only so small a cell allows. That route's top lies 0.79, 0.60 and 0.64 eV above the site.", "The adsorption energy in the rearranged structure isn't given in PBEsol, as a structure that it uses has a whole endless row of the surface slid along, which only so small a cell allows."], "agreement_between_methods": ["The adsorption energy spans 1.558 eV among these 3 methods, or 35% of their mean size.", "They agree on the sign of each energy that more than one of them gives."], "sites_and_saddles_in_PBEsol": {"lowest site": {"place": "0.4 Å from a fourfold hollow", "nearest_neighbours_A": "1 Mn at 2.03", "height_over_the_clean_slab's_outermost_atom_A": 1.39, "most_displaced_atom_of_the_slab": "Cu, by 0.11 Å", "adatom's_Bader_charge_e": 0.23, "adatom's_Hirshfeld_moment_muB_along_the_top_layer's": 0.99, "change_in_the_work_function_eV": -0.29, "atoms_around_the_adatom_A": "W 0.00 0.00 0.00; Mn 1.00 -1.00 -1.45; Cu 1.07 1.58 -1.54; Cu -1.58 -1.07 -1.54; Cu -1.50 1.50 -1.46; Cu -0.25 0.25 -3.31; Cu 3.48 -1.01 -1.57; Cu 1.01 -3.48 -1.57; Cu 2.26 0.26 -3.31; Cu -0.26 -2.26 -3.31; Cu 3.55 1.51 -1.55; Cu -1.51 -3.56 -1.55"}, "saddle of the exchange, whose barrier isn't given": {"nearest_neighbours_A": "1 Mn at 2.02", "height_over_the_clean_slab's_outermost_atom_A": 0.85, "most_displaced_atom_of_the_slab": "Mn, by 2.09 Å, with its neighbours 1 W at 2.02 Å", "adatom's_Bader_charge_e": 0.26, "adatom's_Hirshfeld_moment_muB_along_the_top_layer's": -1.07, "change_in_the_work_function_eV": -0.08, "adatom's_rough_share_of_the_motion_along_the_path": 0.55, "atoms_around_the_adatom_A": "W 0.00 0.00 0.00; Mn 0.05 -2.01 0.22; Cu -1.24 1.82 -1.04; Cu 1.57 1.64 -1.03; Cu 2.27 -0.93 -0.72; Cu -2.29 -0.97 -0.68; Cu 0.19 0.39 -2.66; Cu 0.16 -2.03 -2.57; Cu -2.31 0.36 -2.78; Cu -1.25 -3.49 -1.05; Cu 1.52 -3.41 -1.04; Cu 2.75 0.35 -2.78; Cu -3.62 1.39 -1.00; Cu 0.20 2.91 -2.77"}, "end of the exchange": {"nearest_neighbours_A": "1 Mn at 2.24, 2 Cu at 2.54, 2 Cu at 2.58, 3 Cu at 2.62", "height_over_the_clean_slab's_outermost_atom_A": -0.01, "most_displaced_atom_of_the_slab": "Mn, by 2.23 Å, with its neighbours 1 W at 2.24 Å", "place": "in the place of the atom that it pushed out", "adatom's_Bader_charge_e": 0.4, "adatom's_Hirshfeld_moment_muB_along_the_top_layer's": -1.03, "change_in_the_work_function_eV": -0.2, "atoms_around_the_adatom_A": "W 0.00 0.00 0.00; Mn -1.17 -1.17 1.52; Cu 2.53 -0.01 -0.17; Cu -0.01 2.53 -0.17; Cu -2.57 0.01 -0.15; Cu 0.01 -2.57 -0.15; Cu -1.26 -1.26 -1.91; Cu -1.27 1.26 -1.92; Cu 1.26 -1.27 -1.92; Cu 1.27 1.27 -1.93; Cu 2.50 2.50 -0.13; Cu -2.52 2.51 -0.14; Cu 2.51 -2.52 -0.14; Cu -2.54 -2.54 -0.10; Cu 0.00 0.00 -3.70"}, "other site 1": {"energy_over_the_lowest_site_eV": 0.0, "place": "0.3 Å from a fourfold hollow", "nearest_neighbours_A": "1 Mn at 2.03", "height_over_the_clean_slab's_outermost_atom_A": 1.39, "most_displaced_atom_of_the_slab": "Cu, by 0.11 Å", "adatom's_Bader_charge_e": 0.23, "adatom's_Hirshfeld_moment_muB_along_the_top_layer's": 0.98, "change_in_the_work_function_eV": -0.29, "atoms_around_the_adatom_A": "W 0.00 0.00 0.00; Mn 1.00 1.00 -1.45; Cu 1.07 -1.58 -1.54; Cu -1.58 1.07 -1.54; Cu -1.50 -1.50 -1.46; Cu -0.24 -0.24 -3.31; Cu 3.48 1.01 -1.57; Cu 1.01 3.48 -1.57; Cu -0.25 2.27 -3.31; Cu 2.27 -0.25 -3.31; Cu -1.51 3.56 -1.55; Cu 3.56 -1.51 -1.55"}, "rearranged structure": {"energy_over_the_lowest_site_eV": -0.246, "nearest_neighbours_A": "1 Mn at 2.39, 1 Cu at 2.54, 3 Cu at 2.57, 1 Cu at 2.63, 1 Cu at 2.64, 1 Cu at 2.67, 1 Cu at 2.70", "height_over_the_clean_slab's_outermost_atom_A": -0.06, "most_displaced_atom_of_the_slab": "Cu, by 2.47 Å, with its neighbours 1 Cu at 2.38, 1 Cu at 2.48, 1 Mn at 2.50, 1 Cu at 2.52, 2 Cu at 2.53, 1 Mn at 2.54, 1 W at 2.67 Å", "adatom's_Bader_charge_e": 0.37, "adatom's_Hirshfeld_moment_muB_along_the_top_layer's": -0.94, "change_in_the_work_function_eV": 0.06, "atoms_around_the_adatom_A": "W 0.00 0.00 0.00; Mn -1.10 2.11 0.29; Cu 1.23 1.10 -1.93; Cu -2.57 -0.02 -0.08; Cu 2.57 0.05 -0.07; Cu -1.29 1.04 -1.97; Cu 1.27 -1.43 -1.80; Cu -1.27 -1.47 -1.79; Cu 0.00 -2.67 -0.02; Cu 1.39 2.30 0.23; Mn 2.53 -2.60 0.10; Cu -0.01 -0.23 -3.66; Mn -2.50 -2.69 0.11; Cu -1.29 3.51 -1.88"}}, "clean_surface": {"work_function_eV": {"PBEsol": 4.43, "r²SCAN+rVV10": 4.37, "RPBE": 4.09}, "top_layer's_d_band_centre_from_the_Fermi_level_eV": {"PBEsol": {"Cu": -2.59, "Mn": -0.94}}, "largest_Hirshfeld_moment_of_an_atom_muB": {"PBEsol": 4.04, "r²SCAN+rVV10": 4.39, "RPBE": 4.22}}, "free_atom": {"moment_muB": {"PBEsol": 6.0, "r²SCAN+rVV10": 6.0, "RPBE": 6.0}, "note": "Each is that method's lowest state, while the real atom has 4 unpaired electrons (by ASE's table)."}, "notes_on_the_results": {"doubts": ["The search met a structure in which the atom has gone beneath the surface, or displaced or reacted with its atoms, and which is 0.25 eV lower in PBEsol. So any barriers are those of a metastable adatom, and the barrier to that structure, which wasn't calculated, may be lower.", "At the rearranged structure an atom far from the adatom has moved by 1.4 Å, so its energy probably depends on the cell's size.", "For the rearranged structure, the program warned in PBEsol that it couldn't confirm the electronic state as the lowest.", "The methods give the adatom unlike spins at its lowest site, with 1.0 μB in PBEsol, 2.7 μB in r²SCAN+rVV10 and 1.8 μB in RPBE."]}, "run_times": ["r²SCAN+rVV10 relaxation of a bulk metal in the DFT code (1 atoms): 8 s on 8 vCPUs (AMD EPYC).", "r²SCAN+rVV10 relaxation of a clean slab (80 atoms): 1,376 s on 16 vCPUs (AMD EPYC).", "PBEsol relaxation of a bulk metal in the DFT code (1 atoms): 7 s on 8 vCPUs (AMD EPYC).", "PBEsol relaxation of a clean slab, 2 runs (80 atoms): 37 to 671 s each on 16 vCPUs (AMD EPYC).", "search for sites and paths on the learned potential PET-OMat-S v1.0.0 (81 atoms): 415 s on 8 vCPUs (AMD EPYC).", "PBEsol single points that steer the search in the DFT code, 13 runs (81 atoms): 300 to 1,082 s each on 16 vCPUs (AMD EPYC, AMD EPYC 9755, Intel Xeon, Intel Xeon 6975P-C).", "search for sites and paths on the learned potential PET-OMat-S v1.0.0, corrected to the DFT points so far, 5 runs (81 atoms): 210 to 473 s each on 8 vCPUs (AMD EPYC, Intel Xeon).", "PBEsol points that settle a minimum, and its search for lower states, in the DFT code, 6 runs (81 atoms): 708 to 2,238 s each on 16 vCPUs (AMD EPYC, Intel Xeon, Intel Xeon 6975P-C).", "PBEsol points that settle a saddle, and its search for lower states, in the DFT code, 5 runs (81 atoms): 376 to 2,595 s each on 16 vCPUs (AMD EPYC, AMD EPYC 9755, Intel Xeon).", "PBEsol single point of a clean slab, with the search for lower states, in the DFT code (80 atoms): 556 s on 16 vCPUs (AMD EPYC).", "PBEsol states of a free atom in the DFT code (1 atoms): 13 s on 8 vCPUs (AMD EPYC).", "r²SCAN+rVV10 single point of a clean slab, with the search for lower states, in the DFT code (80 atoms): 1,025 s on 16 vCPUs (AMD EPYC).", "r²SCAN+rVV10 states of a free atom in the DFT code (1 atoms): 32 s on 8 vCPUs (AMD EPYC).", "r²SCAN+rVV10 points that settle a minimum, and its search for lower states, in the DFT code (81 atoms): 1,990 s on 16 vCPUs (AMD EPYC).", "r²SCAN+rVV10 points that settle a saddle, and its search for lower states, in the DFT code (81 atoms): 5,615 s on 16 vCPUs (Intel Xeon 6975P-C).", "RPBE relaxation of a bulk metal in the DFT code (1 atoms): 6 s on 8 vCPUs (AMD EPYC).", "RPBE relaxation of a clean slab, 2 runs (80 atoms): 56 to 525 s each on 16 vCPUs (AMD EPYC).", "RPBE single point of a clean slab, with the search for lower states, in the DFT code (80 atoms): 619 s on 16 vCPUs (AMD EPYC).", "RPBE states of a free atom in the DFT code (1 atoms): 13 s on 8 vCPUs (AMD EPYC).", "RPBE points that settle a minimum, and its search for lower states, in the DFT code (81 atoms): 1,723 s on 16 vCPUs (Intel Xeon).", "RPBE points that settle a saddle, and its search for lower states, in the DFT code (81 atoms): 4,616 s on 16 vCPUs (Intel Xeon)."]}